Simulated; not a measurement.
{"series": "Loss of X from Ge(OMe)X3 as a radical, in the gas", "what_changes": "the ligand X", "about": "These values are gathered from the members' own records, and the series may have further members that aren't given here. A pair of members is compared in the methods that have both. The methods disagree on it if two put it in opposite orders, each by more than any stated margin, and it's otherwise too close to tell if one is within that margin. Signs are counted likewise. A percentage is null where the mean size is within the margin. Agreement between methods doesn't show that they're right.", "quantities": [{"quantity": "the reaction's enthalpy at 298 K, in kJ/mol", "methods_and_checks": ["Single points, in Gaussian bases, on PBE0-D3(BJ) structures, with shared vibrational and spin–orbit terms. CCSD(T) is in a triple-zeta basis, with MP2's correction to quadruple zeta. A member may never have been made. The check that follows covers only the members that are marked as within it. On 36 measured main-group bond enthalpies (nearly all to H, halogens or alkyls, and none of them to Ga or In), ωB97M-V is off by a mean of 10 kJ/mol (3.1%), and passes the marks that were set beforehand."], "members": [{"member": "GeH3(OMe) (X = H)", "note": "It's within the check.", "ωB97M-V": 343.0, "PBE0-D3(BJ)": 332.5, "r²SCAN-D4": 332.7, "ωB97M(2)": 349.0, "CCSD(T)": 352.0}, {"member": "GeMe3(OMe) (X = Me)", "note": "It's within the check.", "ωB97M-V": 334.2, "PBE0-D3(BJ)": 325.2, "r²SCAN-D4": 306.6, "ωB97M(2)": 340.9, "CCSD(T)": 338.4}, {"member": "GeCl3(OMe) (X = Cl)", "note": "It's within the check.", "ωB97M-V": 377.8, "PBE0-D3(BJ)": 372.3, "r²SCAN-D4": 368.5, "ωB97M(2)": 384.4, "CCSD(T)": 382.5}], "agreement": {"margin": 4.0, "all methods": {"on_each_member's_sign": {"agree": 3, "disagree": 0}, "on_each_pair's_order": {"agree": 3, "disagree": 0}}, "PBE0-D3(BJ) against ωB97M-V": {"on_each_member's_sign": {"agree": 3, "disagree": 0}, "on_each_pair's_order": {"agree": 3, "disagree": 0}, "mean_difference": -8.33, "mean_absolute_difference_as_percent_of_the_mean_size": 2.4, "mean_absolute_difference_in_changes_between_members_as_percent_of_their_mean_size": 11.5}, "r²SCAN-D4 against ωB97M-V": {"on_each_member's_sign": {"agree": 3, "disagree": 0}, "on_each_pair's_order": {"agree": 3, "disagree": 0}, "mean_difference": -15.7, "mean_absolute_difference_as_percent_of_the_mean_size": 4.5, "mean_absolute_difference_in_changes_between_members_as_percent_of_their_mean_size": 42.0}, "ωB97M(2) against ωB97M-V": {"on_each_member's_sign": {"agree": 3, "disagree": 0}, "on_each_pair's_order": {"agree": 3, "disagree": 0}, "mean_difference": 6.43, "mean_absolute_difference_as_percent_of_the_mean_size": 1.8, "mean_absolute_difference_in_changes_between_members_as_percent_of_their_mean_size": 1.6}, "CCSD(T) against ωB97M-V": {"on_each_member's_sign": {"agree": 3, "disagree": 0}, "on_each_pair's_order": {"agree": 3, "disagree": 0}, "mean_difference": 5.97, "mean_absolute_difference_as_percent_of_the_mean_size": 1.7, "mean_absolute_difference_in_changes_between_members_as_percent_of_their_mean_size": 11.0}}}, {"quantity": "the length of the bond that breaks, in Å", "methods_and_checks": ["Relaxed in PBE0-D3(BJ), in the DFT code. On 33 measured gas-phase bond lengths, PBE0-D3(BJ) is off by a mean of 0.009 Å (0.5%), and passes the marks that were set beforehand."], "members": [{"member": "GeH3(OMe) (X = H)", "PBE0-D3(BJ)": 1.533}, {"member": "GeMe3(OMe) (X = Me)", "PBE0-D3(BJ)": 1.947}, {"member": "GeCl3(OMe) (X = Cl)", "PBE0-D3(BJ)": 2.124}]}]}